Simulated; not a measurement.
{"formula": "LaCoTeO6", "space_group": "P312", "property": "phonon spectrum", "method": {"name": "harmonic phonons by finite displacements in r²SCAN+U", "program": "The DFT code for the forces and phonopy 4.13 for the interpolation, with our own scripts for the force constants and sums", "known_error": "In our tests of r²SCAN on insulators without moments, the highest optical frequency at Γ, without any longitudinal shift, was typically 1.3% from the measured one (91 crystals) and the entropy at 298 K 1.2% (62), with nine in ten within about 6 and 4%, but one soft polar mode was 30% too low."}, "notes": ["The force constants are from frozen waves at 4 distinct wavevectors, on a superlattice that is at least 10 Å across.", "The LO–TO splitting is from Born charges and ε∞ found by perturbation theory with r²SCAN+U.", "The optical frequencies at Γ are without the shift of the longitudinal modes.", "The sums over the modes are given whether or not the crystal survives to each temperature, and leave out anharmonicity and thermal expansion.", "An instability between the calculated wavevectors could be missed, as could a weak one to a uniform strain.", "The Debye temperature is that of a Debye spectrum with the same mean frequency, and can lie far from the usual one, which rests on the sound waves.", "The dispersion's lines are in the reciprocal axes of the conventional cell, and run from Γ up to the wave that doubles the primitive cell. A point with * is interpolated, which is least sure for the lowest branches, and can make a real mode imaginary. At ζ = 0 the longitudinal modes have their shift for that direction.", "The values leave out spin–orbit coupling.", "The remaining notes are on the crystal's structure and ground state.", "In a compound of low-spin Fe, Co or Ni without moments, the gap in r²SCAN+U can be too wide as well as too narrow."], "values": {"has_imaginary_modes": false, "highest_frequency_cm-1": 732, "optical_frequencies_at_gamma_cm-1": [119, 119, 140, 239, 243, 243, 285, 329, 329, 353, 376, 376, 495, 495, 524, 524, 559, 581, 581, 598, 618, 685, 685, 721], "highest_longitudinal_frequency_at_gamma_cm-1": 731, "frequencies_at_zone_boundary_cm-1": {"L": [44, 99, 102, 121, 152, 172, 214, 241, 258, 282, 297, 304, 331, 390, 395, 507, 519, 523, 530, 549, 594, 618, 620, 637, 675, 704, 718], "M": [64, 81, 116, 122, 143, 166, 208, 254, 262, 299, 300, 306, 326, 385, 385, 504, 519, 531, 533, 544, 604, 615, 627, 640, 677, 700, 719], "A": [82, 82, 94, 94, 133, 194, 223, 223, 247, 314, 332, 338, 338, 378, 378, 500, 500, 524, 524, 572, 594, 594, 596, 674, 674, 719, 732]}, "dispersion_cm-1": {"(ζ, 0, 0)": {"ζ = 0": [0, 0, 0, 119, 140, 150, 239, 243, 247, 285, 329, 342, 353, 376, 379, 495, 524, 524, 559, 564, 581, 598, 618, 633, 685, 721, 721], "ζ = 1/4*": [40, 73, 109, 111, 139, 154, 209, 248, 252, 287, 321, 334, 344, 375, 381, 500, 519, 526, 546, 553, 593, 614, 618, 635, 681, 711, 721], "ζ = 1/2": [64, 81, 116, 122, 143, 166, 208, 254, 262, 299, 300, 306, 326, 385, 385, 504, 519, 531, 533, 544, 604, 615, 627, 640, 677, 700, 719]}, "(ζ, ζ, 0)": {"ζ = 0": [0, 0, 0, 119, 140, 150, 239, 243, 247, 285, 329, 342, 353, 376, 379, 495, 524, 524, 559, 564, 581, 598, 618, 633, 685, 721, 721], "ζ = 1/3*": [80, 97, 124, 132, 134, 160, 218, 223, 262, 286, 298, 330, 348, 363, 389, 500, 515, 526, 533, 549, 610, 615, 629, 634, 683, 704, 710], "ζ = 1/2": [64, 81, 116, 122, 143, 166, 208, 254, 262, 299, 300, 306, 326, 385, 385, 504, 519, 531, 533, 544, 604, 615, 627, 640, 677, 700, 719]}, "(0, 0, ζ)": {"ζ = 0": [0, 0, 0, 119, 119, 188, 241, 243, 243, 317, 329, 329, 353, 376, 376, 495, 495, 524, 524, 570, 581, 581, 598, 685, 685, 721, 731], "ζ = 1/4*": [49, 50, 87, 110, 113, 195, 232, 233, 243, 313, 331, 337, 345, 373, 380, 498, 498, 524, 524, 571, 584, 590, 597, 678, 681, 720, 731], "ζ = 1/2": [82, 82, 94, 94, 133, 194, 223, 223, 247, 314, 332, 338, 338, 378, 378, 500, 500, 524, 524, 572, 594, 594, 596, 674, 674, 719, 732]}}, "density_of_states": {"bin_width_cm-1": 40, "percent_of_modes": [0, 4, 8, 7, 4, 5, 6, 8, 6, 7, 0, 0, 7, 10, 4, 10, 4, 7, 2]}, "mean_frequency_cm-1": 393, "mean_frequency_by_element_cm-1": {"La": 121, "Co": 344, "Te": 260, "O": 469}, "debye_temperature_of_the_mean_frequency_K": 755, "widest_gap_cm-1": 96, "branch_groups": [{"branches": 13, "range_cm-1": [0, 357], "kinetic_energy_percent": {"O": 46, "La": 23, "Te": 18, "Co": 13}}, {"branches": 2, "range_cm-1": [363, 399], "kinetic_energy_percent": {"O": 60, "Co": 26, "Te": 13}}, {"branches": 5, "range_cm-1": [495, 572], "kinetic_energy_percent": {"O": 86, "Co": 12}}, {"branches": 7, "range_cm-1": [581, 732], "kinetic_energy_percent": {"O": 92}}], "zero_point_energy_meV_per_atom": 73.2, "vibrational_free_energy_meV_per_atom": {"50 K": 73, "100 K": 72, "200 K": 63, "298 K": 48, "600 K": -32, "1000 K": -193}, "vibrational_entropy_J_per_K_mol_atoms": {"50 K": 1.3, "100 K": 4.5, "200 K": 11.4, "298 K": 17.8, "600 K": 32.4, "1000 K": 44.4}, "isochoric_heat_capacity_J_per_K_mol_atoms": {"50 K": 2.7, "100 K": 6.8, "200 K": 13.8, "298 K": 18.1, "600 K": 22.8, "1000 K": 24.1}, "isochoric_specific_heat_at_298_K_J_per_g_K": 0.387, "mean_on_site_force_constant_N_per_m": {"La": 152, "Co": 493, "Te": 736, "O": 239}, "rms_displacement_along_one_axis_at_298_K_Å": {"La": 0.076, "Co": 0.061, "Te": 0.058, "O": 0.083}, "rms_displacement_along_one_axis_at_0_K_Å": {"La": 0.034, "Co": 0.034, "Te": 0.028, "O": 0.055}, "rms_displacement_by_axis_at_298_K_Å": {"La": {"c": 0.063, "perpendicular to c": 0.082}, "Co": {"c": 0.068, "perpendicular to c": 0.057}, "Te": {"c": 0.064, "perpendicular to c": 0.056}, "O": {"c": 0.086, "perpendicular to c": 0.081}}}, "structure": {"cell": {"a": 5.055, "c": 5.265}, "sites": [["La", "1a", 0, 0, 0], ["Co", "1d", "1/3", "2/3", 0.5], ["Te", "1f", "2/3", "1/3", 0.5], ["O", "6l", 0.0017, 0.3734, 0.7042]], "relaxed_in": "r²SCAN+U (U = 2.3 eV on Co)", "starting_structure": "a calculated one from the Alexandria database"}, "ground_state": {"method": "r²SCAN+U", "program": "dft", "energy_above_hull_meV_per_atom": 0, "magnetic_order": "none"}, "notes_on_the_results": {"notes": ["The zone's boundary is listed only where a wave doubles the cell. The softest mode there has 53% of its kinetic energy on La, 21% on Te and 19% on O, and moves the atoms mostly perpendicular to c. La moves furthest."]}, "run_times": {"this_property": ["r²SCAN+U single point, 13 runs (9 atoms, 192 k-points): 19 to 30 s each on 4 vCPUs (AMD EPYC), summing to 5.8 min.", "r²SCAN+U single point, 34 runs (18 atoms, 96 k-points): 9 to 22 s each on 16 vCPUs, summing to 8.3 min.", "r²SCAN+U DFPT permittivity and Born charges with their ground state (9 atoms, 96 k-points, further k-points of its own for the field's response): 29 s on 4 vCPUs (AMD EPYC).", "phonopy, phonon spectrum and thermal properties from given force constants (9 atoms): 3 s on 4 vCPUs (AMD EPYC).", "phonopy, phonon density of states from given force constants (9 atoms): 3 s on 4 vCPUs (AMD EPYC).", "phonopy, phonon dispersion from given force constants (9 atoms): 2 s on 4 vCPUs (AMD EPYC).", "Together these used 2.6 vCPU-hours."]}}